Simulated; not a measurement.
{"formula": "Ga2AlSb3", "space_group": "I-4m2", "property": "quasiparticle band gap", "method": {"name": "G₀W₀ from r²SCAN, without phonons or spin–orbit coupling, but for the values that name the coupling", "program": "dft", "known_error": "In our tests on 16 semiconductors with heavy atoms, none an oxide, G₀W₀ from r²SCAN missed the measured band gap by 0.2 eV on average without spin–orbit coupling, and by 0.13 with it."}, "notes": ["For the gap with spin–orbit coupling, each band edge is moved as the coupling moves it in r²SCAN.", "The DFT code gives the quasiparticle levels, and our own scripts extrapolate them in plane waves and k-points and interpolate them onto a denser mesh of k-points."], "structure": {"cell": {"a": 4.329, "c": 18.37}, "sites": [["Ga", "4e", 0, 0, 0.3328], ["Al", "2a", 0, 0, 0], ["Sb", "2c", 0, 0.5, 0.25], ["Sb", "4f", 0, 0.5, 0.584]], "relaxed_in": "r²SCAN+rVV10", "starting_structure": "a guess, made by putting other elements into another crystal's structure, and relaxing or resizing it with learned potentials"}, "values": {"band_gap_eV": 1.22, "gap_type": "direct", "valence_top_at": "Γ", "conduction_bottom_at": "Γ", "least_direct_gap_eV": 1.22, "numerical_error_eV": 0.06, "quasiparticle_weight_at_valence_top": 0.77, "quasiparticle_weight_at_conduction_bottom": 0.78, "gap_between_the_same_states_in_r²SCAN_eV": 0.85, "gap_between_the_same_states_with_bare_exchange_eV": 5.4, "band_gap_with_spin_orbit_eV": 1.01, "least_direct_gap_with_spin_orbit_eV": 1.01}, "ground_state": {"method": "r²SCAN+rVV10", "program": "dft", "energy_above_hull_meV_per_atom": 3, "band_gap_eV": 0.84, "band_gap_with_spin_orbit_eV": 0.63, "magnetic_order": "none"}, "notes_on_the_results": {"notes": ["G₀W₀ starts from r²SCAN without rVV10, whose gap on this structure is 0.85 eV.", "On 147 k-points, with the screening and the empty bands cut off at 100 eV, G₀W₀'s gap is an unconverged 1.33 eV. Extrapolating the mesh, from 72 and 147 points, changes that by +0.02 eV. Extrapolating the basis, by runs with harder PAW files and cutoffs of up to 260 eV on a coarser mesh, and by a remainder that is fitted to higher cutoffs in small cells, changes it by −0.13 eV. The numerical error is about ±0.06 eV, mostly from the basis."]}, "run_times": {"this_property": ["G₀W₀@r²SCAN quasiparticle energies with their ground state, 4 runs (6 atoms): from 11 s (2×2×2 k-mesh, 428 bands, 100 eV screening cutoff) to 48 s (72 k-points, 428 bands, 100 eV screening cutoff) on 4 vCPUs (AMD EPYC), summing to 1.9 min.", "G₀W₀@r²SCAN quasiparticle energies with their ground state, 2 runs (6 atoms): 34 s (2×2×2 k-mesh, 1,697 bands, 260 eV screening cutoff) and 38 s (147 k-points, 428 bands, 100 eV screening cutoff) on 16 vCPUs (AMD EPYC).", "r²SCAN+rVV10 single point with band energies (6 atoms, 147 k-points, bands at 29 k-points): 9 s on 4 vCPUs (AMD EPYC).", "r²SCAN single point, 2 runs (6 atoms): 6 s (64 k-points) and 9 s (243 k-points) on 4 vCPUs (AMD EPYC).", "r²SCAN single point with band energies, 2 runs (6 atoms, 147 k-points): 8 s (bands at 12 k-points) and 14 s (bands at 92 k-points) on 4 vCPUs (AMD EPYC).", "r²SCAN+SOC single point with band energies (6 atoms, 100 k-points, with a search for the band edges over many further k-points): 8 s on 16 vCPUs (AMD EPYC).", "Together these used 32 vCPU-minutes."]}}